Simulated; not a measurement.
{"formula": "BaRh2Al5", "space_group": "Immm", "property": "orbital make-up of the electronic states", "method": {"name": "r²SCAN, with Löwdin's projections of the states", "program": "our DFT code", "known_error": "In our tests on 61 crystals, our DFT code and VASP agreed within 0.05 eV on a centre and 1 point on a share nine times in ten, but another choice of orbitals often changes a share by 10 to 60% of itself, and typically moves a centre by 0.1 eV, or by 0.3 for an early metal's d and 0.7 for a metal's p."}, "notes": ["Our DFT code projects the states on free atoms' orbitals, made orthogonal by Löwdin's method, and our own script averages over energy, so counts and shares are approximate.", "A shell's centre is the mean energy of the middle 80% of its filled states, over all its element's atoms, and its marks are the means around their 10% and 90% points. Its count includes its share of the bonds, so a formally empty shell has one too.", "Energies are from the Fermi level, and states are counted down to −12 eV, or −17 for Ba 5p and Al 3p. A shell may have gaps between its marks, so its centre is a mean and needn't be a level. Weight in a distant band can pull a mark far out, and the centre too.", "Densities of states are of both spins, and are converged to about 5%, except beside narrow peaks and in dips. Those at the Fermi level are averaged over about 0.1 eV, so beside a steep edge they take in its tail.", "The rest of the states lies in shells that aren't named, such as most elements' outer s, or in no orbital, as between the atoms. Most metals' empty p shells aren't projected on, so their neighbours' counts and shares take in part of that weight.", "The empty d shell of Ba is projected on for the shares, and not for the counts.", "The d shell of Ba is wide enough to take in part of the neighbours' states, so its weight at the Fermi level can be too high.", "These states are calculated without spin–orbit coupling, which would split Ba 5p."], "structure": {"cell": {"a": 4.174, "b": 7.263, "c": 10.504}, "sites": [["Ba", "2a", 0, 0, 0], ["Rh", "4j", 0.5, 0, 0.2764], ["Al", "2d", 0.5, 0, 0.5], ["Al", "8l", 0, 0.1879, 0.3282]], "relaxed_in": "r²SCAN", "starting_structure": "a calculated one from the Alexandria database"}, "values": {"filled_shells": {"Ba 5p": {"electrons_per_atom": 5.9, "centre_eV": -13.16, "lower_mark_eV": -13.3, "upper_mark_eV": -12.0}, "Rh 4d": {"electrons_per_atom": 8.6, "centre_eV": -2.99, "lower_mark_eV": -4.6, "upper_mark_eV": -1.3}, "Al 3p": {"electrons_per_atom": 2.1, "centre_eV": -2.99, "lower_mark_eV": -6.9, "upper_mark_eV": -0.4}}, "states_at_the_fermi_level_per_eV_per_atom": 0.43, "mean_states_per_eV_per_atom_in_ranges_from_the_fermi_level": {"−1.5 to 0 eV": 0.54, "−0.3 to 0 eV": 0.48, "0 to 0.3 eV": 0.41, "0 to 1.5 eV": 0.32}, "shares_at_the_fermi_level_percent": {"Al 3p": 53, "Rh 4d": 23, "Ba 5d": 13, "the rest": 12}, "states_at_the_fermi_level_per_eV_per_atom_of_its_element": {"Ba 5d": 0.43, "Rh 4d": 0.39, "Al 3p": 0.36}}, "ground_state": {"method": "r²SCAN", "program": "our DFT code", "energy_above_hull_meV_per_atom": 43, "magnetic_order": "none"}, "notes_on_the_results": {"notes": ["Within 1.5 eV of the Fermi level the density of states, per eV and atom and averaged over about 0.1 eV, is highest (0.78) at −0.55 eV. Within 1.5 eV of the Fermi level it is lowest (0.26) at +0.80 eV."]}, "run_times": {"this_property": ["Our DFT code, r²SCAN single point with density of states, 2 runs (8 atoms, 10×10×10 k-mesh, 18×18×18 k-mesh for the density of states): 29 to 34 s each on 16 vCPUs (AMD EPYC).", "Of these, the runs added for the analysis of the shells (methods run: r²SCAN) used 7.7 vCPU-minutes.", "Of these, the runs added for the analysis of the Fermi level (methods run: r²SCAN) used 9.1 vCPU-minutes.", "A calculation may also rest on runs that weren't added for it."]}}